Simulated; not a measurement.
{"formula": "Sr3CaV4O12", "space_group": "Cm", "property": "relaxed structure and formation energy", "method": {"name": "r²SCAN+U (U = 1 eV on V)", "program": "dft", "known_error": "On oxides and halides with a U in our tests, it missed measured formation enthalpies by 0.03 eV per atom and volumes by 1% on average. Its competing phases and elements may have used any of our builds. Put on one zero, their energies agreed within 0.13 meV per atom in nine of ten, but about one magnetic run in fifty ended in another state."}, "notes": ["A learned potential took the relaxation's first steps, and DFT finished it. No distortion of lower symmetry was looked for, except any that an order of spins or orbitals brings, so the crystal may be unstable against one.", "The hull is built from a list of measured and predicted phases of these elements, in the same method. Most of those were relaxed by a learned potential and then loosely by DFT, which in a few left the potential's cell as it was.", "The energies of the metals with a U, and of O₂, F₂ and Cl₂, each have a shift that is fitted to measured formation enthalpies.", "A label such as Sr1 counts that element's sites, in the structure's order.", "The formation energy is relative to fcc Sr (ferromagnetic in r²SCAN, unlike the real metal; the moments lower that metal by about 8 meV per Sr atom), fcc Ca, V's fitted energy and O₂'s fitted energy.", "In our tests on six oxides and oxyhalides of Ti or V with one d electron, the gap in r²SCAN with a U was 0.1 to 0.7 eV too narrow in three, but about 0.8 too wide in the three whose measured gaps are only 0.1 to 0.2 eV.", "r²SCAN+U can choose the wrong magnetic order, or give one to a crystal that really has none.", "A U can give moments to a compound with one d electron that really has none, as it does the metal SrVO₃, and VO₂, whose ions really pair.", "With a U, an order of the d orbitals can distort a crystal far more than it really does."], "caution": "Some of these results are doubtful; see the notes after them.", "structure": {"cell": {"a": 10.852, "b": 7.704, "c": 12.094, "beta": 116.46}, "sites": [["Sr", "4b", 0, 0.2492, 0], ["Sr", "4b", 0.1281, 0.2506, 0.7489], ["Sr", "4b", 0.2578, 0.2497, 0.4984], ["Ca", "4b", 0.377, 0.2495, 0.2478], ["V", "2a", 0.004, 0, 0.4973], ["V", "2a", 0.1292, 0, 0.2506], ["V", "2a", 0.2543, 0, 0.0012], ["V", "2a", 0.3792, 0, 0.7463], ["V", "2a", 0.5058, 0, 0.4936], ["V", "2a", 0.6287, 0, 0.2482], ["V", "2a", 0.7511, 0, 0.0032], ["V", "2a", 0.8776, 0, 0.7503], ["O", "2a", 0.0608, 0, 0.8654], ["O", "2a", 0.0829, 0, 0.3765], ["O", "2a", 0.1692, 0, 0.115], ["O", "2a", 0.1863, 0, 0.6233], ["O", "2a", 0.3178, 0, 0.8838], ["O", "2a", 0.324, 0, 0.3586], ["O", "2a", 0.4298, 0, 0.1405], ["O", "2a", 0.4369, 0, 0.615], ["O", "2a", 0.5706, 0, 0.8703], ["O", "2a", 0.5849, 0, 0.3887], ["O", "2a", 0.6718, 0, 0.1149], ["O", "2a", 0.6964, 0, 0.6347], ["O", "2a", 0.8239, 0, 0.8824], ["O", "2a", 0.8293, 0, 0.3621], ["O", "2a", 0.9292, 0, 0.1339], ["O", "2a", 0.9338, 0, 0.6164], ["O", "4b", 0.0047, 0.2501, 0.4945], ["O", "4b", 0.1289, 0.2571, 0.2508], ["O", "4b", 0.2514, 0.2487, 0.0055], ["O", "4b", 0.3776, 0.2403, 0.7495]], "relaxed_in": "r²SCAN+U (U = 1 eV on V)", "before_relaxation": {"source": "a calculated one from the Materials Project", "space_group": "Fmmm", "cell": {"a": 7.792, "b": 11.042, "c": 22.035}, "sites": [["Sr", "8e", 0.25, 0.25, 0], ["Sr", "16n", 0.2487, 0, 0.1253], ["Ca", "8f", 0.25, 0.25, 0.25], ["V", "4a", 0, 0, 0], ["V", "4b", 0, 0, 0.5], ["V", "8i", 0, 0, 0.2498], ["V", "16m", 0, 0.248, 0.3732], ["O", "8d", 0.25, 0, 0.25], ["O", "8g", 0.2465, 0, 0], ["O", "16j", 0.25, 0.25, 0.1285], ["O", "16m", 0, 0.1216, 0.0611], ["O", "16m", 0, 0.1254, 0.1865], ["O", "16m", 0, 0.1268, 0.3098], ["O", "16m", 0, 0.1303, 0.4351]]}}, "values": {"formation_energy_eV_per_atom": -2.942, "energy_above_hull_meV_per_atom": 29, "band_gap_eV": 0.61, "density_g_per_cm3": 5.13, "volume_Å3_per_atom": 11.32, "magnetic_order": "antiferromagnetic", "kind_of_order_is_decided_in_this_method": true, "net_moment_μB_per_formula_unit": 0.0, "dimensions_of_bonding": 3, "is_polar": true, "nearest_neighbours_Å": {"V–O": 1.8, "Ca–O": 2.52, "Sr–O": 2.59}, "neighbours": {"Sr1, Sr2 and Sr3": "12 O at 2.59 to 2.89 Å [SrO₁₂ cuboctahedron]", "Ca": "12 O at 2.52 to 2.87 Å [CaO₁₂ cuboctahedron]", "V1, V2, V3, V4, V5, V6, V7 and V8": "6 O at 1.80 to 2.05 Å [VO₆ octahedron, uneven bonds, angles 86 to 96°]", "O1, O4, O5, O8, O9, O12, O13, O16 and O20": "2 V at 1.83 to 2.05 Å (174 to 179° apart) and 4 Sr at 2.63 to 2.80 Å", "O2, O3, O6, O11, O14, O15 and O18": "2 V at 1.80 to 2.00 Å (167 to 179° apart), 2 Sr at 2.59 to 2.86 Å and 2 Ca at 2.55 to 2.85 Å", "O7": "2 V at 1.90 and 1.96 Å (164° apart), 2 Ca at 2.52 Å and 2 Sr at 2.89 Å", "O10": "2 V at 1.82 and 1.96 Å (168° apart), 2 Sr at 2.60 Å and 2 Ca at 2.87 Å", "O17 and O19": "2 V at 1.92 to 1.94 Å (177 to 179° apart), 1 Ca at 2.62 to 2.67 Å and 3 Sr at 2.70 to 2.78 Å"}, "shortest_distances_of_other_pairs_Å": {"Ca–V": 3.28, "Sr–V": 3.3, "V–V": 3.75, "Sr–Ca": 3.79, "Sr–Sr": 3.81, "Ca–Ca": 3.84}, "lowest_mixture_of_other_formulas": [{"formula": "Sr3V2O8", "space_group": "R-3m", "share_of_atoms": 0.65, "formation_energy_eV_per_atom": -3.057, "structure_is_from": "the Materials Project"}, {"formula": "CaV2O4", "space_group": "P2_1/c", "share_of_atoms": 0.35, "formation_energy_eV_per_atom": -2.81, "structure_is_from": "the Materials Project"}], "energy_above_that_mixture_meV_per_atom": 29}, "notes_on_the_results": {"notes": ["The crystal's relaxation began in space group Fmmm with 40 atoms in the primitive cell, and didn't keep that symmetry.", "Through their 12 O, Sr1 and Sr3 each share faces with 4 Sr, 2 Ca and 8 V, and corners with 8 Sr and 4 Ca. Through its 12 O, Sr2 shares faces with 6 Sr and 8 V, and corners with 10 Sr and 2 Ca. Through its 12 O, Ca shares faces with 4 Sr, 2 Ca and 8 V, and corners with 10 Sr and 2 Ca. Through its 6 O, each V shares faces with 4 to 8 Sr and 0 to 4 Ca, and corners with 6 V (V–O–V 164 to 179°).", "Another structure of this formula, one from the Materials Project in space group P2/m, lies 3 meV per atom above the crystal, which counts as a tie, and has nearly the same volume.", "Occupations of the d shells' natural orbitals, out of 1 for each spin, with U = 1 eV on V: V8, majority 0.93, 0.35, 0.33, 0.27, 0.25 and minority 0.31, 0.26, 0.21, 0.18, 0.16; V4, majority 0.93, 0.34, 0.31, 0.29, 0.28 and minority 0.31, 0.27, 0.21, 0.19, 0.13; V6, majority 0.91, 0.34, 0.31, 0.29 × 2 and minority 0.31, 0.28, 0.20, 0.19, 0.14; V2, majority 0.93, 0.35, 0.32, 0.28, 0.25 and minority 0.31, 0.27, 0.21, 0.19, 0.15. Other sites are left out.", "The electrons with a U may settle in several states, and this is the lowest that a search found in this cell. The orbitals with a U have less symmetry than the starting structure, and the atoms were free to follow.", "Whether the band gap is direct is left open, since the calculated cell, of 80 atoms, is nearly 16 copies of a smaller one, whose bands it folds together."]}, "run_times": {"relaxation_and_ground_state": ["The learned potential PET-OMat, first guess at the structure, which DFT may not use (40 atoms): 15 s on 4 vCPUs (AMD EPYC).", "r²SCAN+U single point, 138 runs: from 12 s (40 atoms, 48 k-points, light settings) to 4.8 min (40 atoms, 48 k-points, spin-polarised, light settings) on 16 vCPUs, summing to 2.1 h.", "r²SCAN+U search for the lowest filling of the orbitals, 2 runs (40 atoms, 9 k-points, spin-polarised, light settings): 18 to 52 min each on 4 vCPUs (Intel Xeon).", "r²SCAN+U search for the lowest filling of the orbitals (80 atoms, 6 k-points, spin-polarised, light settings): 74 s on 16 vCPUs (AMD EPYC).", "r²SCAN+U relaxation, 28 runs (spin-polarised): from 66 s (40 atoms, 48 k-points, 8 steps) to 8.3 min (40 atoms, 48 k-points, 11 steps) on 16 vCPUs, summing to 90 min.", "r²SCAN+U single point with band energies, 2 runs (80 atoms, 49 k-points, spin-polarised): 6.0 min (bands at 15 k-points) and 7.1 min (bands at 63 k-points) on 16 vCPUs (Intel Xeon).", "Together these used 66 vCPU-hours."]}}